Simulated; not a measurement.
{"formula": "GaTa2F11", "space_group": "Ibam", "property": "electronic permittivity and Born charges", "method": {"name": "HSE06 perturbation theory, with the ions held, on the structure from r²SCAN", "program": "dft", "known_error": "In our tests of HSE06 on 19 crystals without moments, the electronic permittivity was typically 2% from the measured one, and at worst 35% too low."}, "notes": ["The indices and the reflectance, at normal incidence, hold well below the gap and above the vibrations, and the polarisability is by Clausius and Mossotti's relation. A single permittivity is a mean over directions, and the single index and the reflectance follow from the mean electronic permittivity. The principal indices are listed lowest first, and the birefringence is their spread.", "Tensors have x along a and y in the plane of a and b, and a Born tensor is that of the atom at its site's listed position, with a row for each direction of the field. An element's sites are numbered in the structure's order.", "The values leave out spin–orbit coupling.", "The remaining notes are on the crystal's structure and ground state.", "The gap of a halide in r²SCAN is typically 25 to 35% too narrow, by our tests.", "With spin–orbit coupling a gap in r²SCAN is usually too narrow, so it needn't be nearer the real one than the gap without."], "caution": "Some of these results are doubtful; see the notes after them.", "structure": {"cell": {"a": 7.853, "b": 10.097, "c": 11.927}, "sites": [["Ga", "4a", 0, 0, 0.25], ["Ta", "8j", 0.1143, 0.3144, 0], ["F", "4d", 0.5, 0, 0], ["F", "8j", 0.1342, 0.7103, 0], ["F", "16k", 0.0993, 0.181, 0.1115], ["F", "16k", 0.2376, 0.4038, 0.1129]], "relaxed_in": "r²SCAN", "starting_structure": "a calculated one from the Alexandria database"}, "values": {"electronic_permittivity": 2.27, "refractive_index": 1.51, "principal_refractive_indices": [1.493, 1.495, 1.528], "birefringence": 0.035, "reflectance_below_the_gap": 0.041, "electronic_polarisability_Å3_per_formula_unit": 16.8, "electronic_permittivity_tensor": [[2.24, 0, 0], [0, 2.33, 0], [0, 0, 2.23]], "born_charges_e": [{"site": "Ga", "mean": 1.89, "tensor": [[1.49, 0, 0], [0, 1.95, 0], [0, 0, 2.22]]}, {"site": "Ta", "mean": 5.45, "tensor": [[5.71, 0.26, 0], [0.3, 5.91, 0], [0, 0, 4.72]]}, {"site": "F1", "mean": -1.32, "tensor": [[-0.98, -0.88, 0], [-0.94, -2.62, 0], [0, 0, -0.37]]}, {"site": "F2", "mean": -1.22, "tensor": [[-2.53, -0.58, 0], [-0.49, -0.73, 0], [0, 0, -0.42]]}, {"site": "F3", "mean": -1.15, "tensor": [[-0.64, -0.3, 0.27], [-0.2, -1.45, 0.94], [0.16, 0.94, -1.38]]}, {"site": "F4", "mean": -1.1, "tensor": [[-1.08, -0.37, -0.65], [-0.43, -0.98, -0.57], [-0.63, -0.47, -1.24]]}]}, "ground_state": {"method": "r²SCAN", "program": "dft", "energy_above_hull_meV_per_atom": 58, "magnetic_order": "none"}, "notes_on_the_results": {"notes": ["The structure's stability wasn't tested in HSE06. In r²SCAN a vibration at Γ is imaginary, at 38i cm⁻¹."]}, "run_times": {"this_property": ["HSE06 single point (28 atoms, 8 k-points): 16 s on 16 vCPUs (AMD EPYC).", "HSE06 DFPT permittivity and Born charges with their ground state (28 atoms, 8 k-points, further k-points of its own for the field's response): 78 s on 16 vCPUs (AMD EPYC).", "Together these used 25 vCPU-minutes."]}}